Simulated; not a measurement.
{"formula": "Ho3CuSiS7", "space_group": "P6_3", "property": "infrared spectrum", "method": {"name": "r²SCAN, from the harmonic vibrations at Γ and the Born charges", "program": "our DFT code", "known_error": "In our tests of r²SCAN on 200 measured infrared and Raman lines of 41 crystals, half of the frequencies were within 1.6% and nine in ten within 7%, soft ones worst, but no intensity was compared with a measurement; none of those tests used our PAW files with 4f in the core."}, "notes": ["By symmetry, the optical modes are 12E2, seen in Raman spectra alone; 11A + 11E1, seen in both Raman and infrared spectra; and 12B, seen in neither.", "Only a few kinds of bond are examined in naming a mode's motion, so it may also stretch others.", "The lines are at their harmonic, transverse frequencies. Stability away from Γ wasn't calculated. Intensities are areas, averaged over directions and for a mole of the formula as it's written. A relative one has the largest as 100, and is null where symmetry forbids the line. Brackets give the direction of the field that is absorbed. Only the main shares of the kinetic energy are given.", "The remaining notes are on the crystal's structure and ground state.", "Ho is calculated as trivalent, with its 4f electrons held in the core, so their moment and levels are left out. Its PAW file is pslibrary's, regenerated with an added f projector that was set by agreement with VASP.", "r²SCAN puts Cu's and Ag's filled d levels too high, so such a compound's gap is typically 0.6 to 1.1 eV too narrow, and can close."], "caution": "Some of these results are doubtful; see the notes after them.", "values": {"infrared_active_lines": 22, "strongest_line_cm-1": 259, "its_intensity_km_per_mol": 1172, "total_intensity_km_per_mol": 4922, "highest_polar_longitudinal_frequency_cm-1": 574, "lines": [{"frequency_cm-1": 48, "symmetry": "A (∥ c)", "relative_intensity": 0, "raman_active": true, "kinetic_energy": "Ho 82%"}, {"frequency_cm-1": 71, "symmetry": "A (∥ c)", "relative_intensity": 3, "raman_active": true, "kinetic_energy": "Cu 78%, Ho 17%"}, {"frequency_cm-1": 76, "symmetry": "E1 (⊥ c)", "relative_intensity": 0, "raman_active": true, "kinetic_energy": "Ho 94%"}, {"frequency_cm-1": 76, "symmetry": "E2", "relative_intensity": null, "raman_active": true, "kinetic_energy": "Ho 94%"}, {"frequency_cm-1": 85, "symmetry": "B", "relative_intensity": null, "raman_active": false, "kinetic_energy": "Ho 95%"}, {"frequency_cm-1": 85, "symmetry": "E2", "relative_intensity": null, "raman_active": true, "kinetic_energy": "Ho 88%"}, {"frequency_cm-1": 86, "symmetry": "B", "relative_intensity": null, "raman_active": false, "kinetic_energy": "Ho 89%"}, {"frequency_cm-1": 101, "symmetry": "B", "relative_intensity": null, "raman_active": false, "kinetic_energy": "Cu 97%"}, {"frequency_cm-1": 103, "symmetry": "E1 (⊥ c)", "relative_intensity": 2, "raman_active": true, "kinetic_energy": "Ho 83%"}, {"frequency_cm-1": 103, "symmetry": "E2", "relative_intensity": null, "raman_active": true, "kinetic_energy": "Ho 94%"}, {"frequency_cm-1": 118, "symmetry": "E2", "relative_intensity": null, "raman_active": true, "kinetic_energy": "Cu 60%, S 33%"}, {"frequency_cm-1": 124, "symmetry": "B", "relative_intensity": null, "raman_active": false, "kinetic_energy": "Ho 95%"}, {"frequency_cm-1": 130, "symmetry": "E1 (⊥ c)", "relative_intensity": 20, "raman_active": true, "kinetic_energy": "Cu 47%, Ho 28%, S 24%"}, {"frequency_cm-1": 137, "symmetry": "E1 (⊥ c)", "relative_intensity": 38, "raman_active": true, "kinetic_energy": "S 59%, Si 21%, Ho 17%"}, {"frequency_cm-1": 139, "symmetry": "A (∥ c)", "relative_intensity": 12, "raman_active": true, "kinetic_energy": "Ho 75%, S 21%"}, {"frequency_cm-1": 152, "symmetry": "A (∥ c)", "relative_intensity": 0, "raman_active": true, "kinetic_energy": "S 60%, Ho 29%"}, {"frequency_cm-1": 158, "symmetry": "E2", "relative_intensity": null, "raman_active": true, "kinetic_energy": "S 60%, Si 26%"}, {"frequency_cm-1": 173, "symmetry": "A (∥ c)", "relative_intensity": 59, "raman_active": true, "kinetic_energy": "S 67%, Ho 25%"}, {"frequency_cm-1": 177, "symmetry": "E1 (⊥ c)", "relative_intensity": 10, "raman_active": true, "kinetic_energy": "S 90%"}, {"frequency_cm-1": 180, "symmetry": "B", "relative_intensity": null, "raman_active": false, "kinetic_energy": "S 72%, Si 15%"}, {"frequency_cm-1": 188, "symmetry": "E2", "relative_intensity": null, "raman_active": true, "kinetic_energy": "S 95%"}, {"frequency_cm-1": 204, "symmetry": "E1 (⊥ c)", "relative_intensity": 2, "raman_active": true, "kinetic_energy": "S 95%"}, {"frequency_cm-1": 213, "symmetry": "B", "relative_intensity": null, "raman_active": false, "kinetic_energy": "S 92%"}, {"frequency_cm-1": 222, "symmetry": "A (∥ c)", "relative_intensity": 2, "raman_active": true, "kinetic_energy": "S 89%"}, {"frequency_cm-1": 224, "symmetry": "E2", "relative_intensity": null, "raman_active": true, "kinetic_energy": "S 97%"}, {"frequency_cm-1": 233, "symmetry": "E2", "relative_intensity": null, "raman_active": true, "kinetic_energy": "S 95%"}, {"frequency_cm-1": 233, "symmetry": "E1 (⊥ c)", "relative_intensity": 21, "raman_active": true, "kinetic_energy": "S 95%"}, {"frequency_cm-1": 243, "symmetry": "A (∥ c)", "relative_intensity": 2, "raman_active": true, "kinetic_energy": "S 96%"}, {"frequency_cm-1": 253, "symmetry": "B", "relative_intensity": null, "raman_active": false, "kinetic_energy": "S 99%"}, {"frequency_cm-1": 259, "symmetry": "E1 (⊥ c)", "relative_intensity": 100, "raman_active": true, "kinetic_energy": "S 83%"}, {"frequency_cm-1": 265, "symmetry": "E2", "relative_intensity": null, "raman_active": true, "kinetic_energy": "S 93%"}, {"frequency_cm-1": 270, "symmetry": "B", "relative_intensity": null, "raman_active": false, "kinetic_energy": "S 96%"}, {"frequency_cm-1": 295, "symmetry": "A (∥ c)", "relative_intensity": 10, "raman_active": true, "kinetic_energy": "S 84%, Si 16%"}, {"frequency_cm-1": 296, "symmetry": "E2", "relative_intensity": null, "raman_active": true, "kinetic_energy": "S 91%"}, {"frequency_cm-1": 306, "symmetry": "E1 (⊥ c)", "relative_intensity": 3, "raman_active": true, "kinetic_energy": "S 97%"}, {"frequency_cm-1": 309, "symmetry": "B", "relative_intensity": null, "raman_active": false, "kinetic_energy": "S 88%"}, {"frequency_cm-1": 317, "symmetry": "B", "relative_intensity": null, "raman_active": false, "kinetic_energy": "S 99%", "motion": "stretches Cu–S"}, {"frequency_cm-1": 331, "symmetry": "A (∥ c)", "relative_intensity": 4, "raman_active": true, "kinetic_energy": "S 98%", "motion": "stretches Cu–S"}, {"frequency_cm-1": 339, "symmetry": "E2", "relative_intensity": null, "raman_active": true, "kinetic_energy": "S 78%, Cu 22%", "motion": "stretches Cu–S"}, {"frequency_cm-1": 343, "symmetry": "E1 (⊥ c)", "relative_intensity": 0, "raman_active": true, "kinetic_energy": "S 77%, Cu 22%", "motion": "stretches Cu–S"}, {"frequency_cm-1": 401, "symmetry": "B", "relative_intensity": null, "raman_active": false, "kinetic_energy": "S 100%"}, {"frequency_cm-1": 402, "symmetry": "A (∥ c)", "relative_intensity": 0, "raman_active": true, "kinetic_energy": "S 100%"}, {"frequency_cm-1": 504, "symmetry": "E1 (⊥ c)", "relative_intensity": 81, "raman_active": true, "kinetic_energy": "Si 60%, S 40%", "motion": "stretches Si–S"}, {"frequency_cm-1": 523, "symmetry": "E2", "relative_intensity": null, "raman_active": true, "kinetic_energy": "Si 60%, S 40%", "motion": "stretches Si–S"}, {"frequency_cm-1": 556, "symmetry": "A (∥ c)", "relative_intensity": 49, "raman_active": true, "kinetic_energy": "Si 60%, S 40%", "motion": "stretches Si–S"}, {"frequency_cm-1": 561, "symmetry": "B", "relative_intensity": null, "raman_active": false, "kinetic_energy": "Si 62%, S 38%", "motion": "stretches Si–S"}]}, "structure": {"cell": {"a": 9.817, "c": 5.685}, "sites": [["Ho", "6c", 0.1303, 0.3576, 0], ["Cu", "2a", 0, 0, 0.4515], ["Si", "2b", "1/3", "2/3", 0.5892], ["S", "2b", "1/3", "2/3", 0.2197], ["S", "6c", 0.0958, 0.2579, 0.4687], ["S", "6c", 0.1058, 0.5824, 0.7388]], "relaxed_in": "r²SCAN", "starting_structure": "a calculated one from the Materials Project"}, "ground_state": {"method": "r²SCAN", "program": "our DFT code", "energy_above_hull_meV_per_atom": 0, "magnetic_order_without_4f_moments": "none"}, "notes_on_the_results": {"notes": ["The second strongest line, at 504 cm⁻¹, is 81% as strong as the strongest, so a small error could make them change places.", "The Born charges, as means over directions and each element's atoms, are 3.98 for Ho, 0.27 for Cu, 2.95 for Si and −2.16 for S. A line's dipole needn't follow from the mean Born charges, since their principal values run from 3.19 to 4.90 for Ho and from −2.74 to −1.47 for S."]}, "run_times": {"this_property": ["Our DFT code, r²SCAN DFPT Γ-point phonons, permittivity and Born charges with their ground state (24 atoms, 45 k-points, 288-point k-mesh for the field's response in a reduced basis): 18 min on 16 vCPUs (AMD EPYC)."]}}